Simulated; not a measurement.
{"film": "amorphous InGaZnO₄", "defect": "an oxygen vacancy", "method": "Plane-wave PAW DFT in VASP 6.6.1, with the potentials In_d, Ga_d_GW, Zn, O and H, at 450 eV, in a periodic amorphous cell of about 72 metal atoms, made self-consistent at the one k-point (¼, ¼, ¼). Each run begins with a rough one in PBEsol, which in a charged cell gives a BRMIX warning, as it starts from neutral atoms. Every run is a single point at a structure that r²SCAN relaxed in our DFT code, in a cell that a learned potential had quenched. A defect's structure is a minimum from a search about one site. It needn't be the lowest there, nor its charge the stable one. The cell has one defect for about 100 O, and a uniform background cancels any charge. Its O are matched to the perfect film's by the least movement, which also names any vacant site, and a distance from the defect is from the nearest of that site and its H. r²SCAN and LAK are meta-GGAs, and HSE06 is a screened hybrid. A hyperfine coupling, as ESR or ENDOR sees it, is between the cell's one unpaired electron and a nucleus, with the atoms at rest, scalar relativity and no spin–orbit coupling. It has an isotropic (Fermi contact) part and a dipolar one, and its principal values include both. The core's polarisation is included for O, and left out for the metals. The nuclear g-factors are 5.586 for ¹H, −0.758 for ¹⁷O, 1.231 for ¹¹⁵In, 1.344 for ⁶⁹Ga and 0.350 for ⁶⁷Zn, from PySCF's table. An atom's spin is that within its own sphere, so the atoms' spins add up to less than one, and H's small sphere holds only about 37% of a neutral H atom's. The spread is the share of the atoms over which the spin lies, by the participation ratio of their spins' sizes. The pattern's standard deviation is that in field of all the ESR lines together, resolved splittings included, from the couplings of all the cell's In, Ga and H, taken as those isotopes, over all directions, at a g of 2 and in a much greater field. It isn't one line's width, and where one nucleus gives most of it, ESR may see separate lines. In, Ga and Zn count as bonded to O within 2.65, 2.35 and 2.5 Å, and to H within 2.45, 2.2 and 2.25, and H to O within 1.3.", "film's_making": "The film is modelled by 8 cubic, periodic and stoichiometric cells of 168 atoms, with no surface and no hydrogen of their own. A learned potential cooled each from a melt, at 10 K/ps from 1,900 to 700 K, at no pressure. r²SCAN relaxed the cells to zero pressure, though a cube keeps a shear stress of about 1 GPa, and aged them: it put a vacancy (neutral, and +2) or a proton at each O, or a hydride beside each metal atom, relaxed, undid that and relaxed again, and kept any form that was over 0.04 eV lower with no O–O or metal–metal bond. A wider search can still find lower ones. A sputtered or ALD film isn't made so, and its structure may differ.", "known_errors": "Such a form is almost never the stable one, and many sites have none. Of about 2,100, 99% lay over the mean of the two neighbouring charges in HSE06, and a neutral H atom by 1.7 to 3.2 eV. In eight small radicals in r²SCAN, each element's largest principal values were on average within 3% of those of PySCF with all electrons. In another, whose spin lies in a p orbital of O, r²SCAN's isotropic part there was 50% too large, and HSE06's 4%. At a Zn with spin in its d shell, the core's term that is left out can exceed the isotropic coupling. In six defects' cells in r²SCAN, four k-points moved the largest isotropic coupling by at most 3%, though in three the gap closed, so a larger cell, which wasn't tried, might not hold the electron so. LAK's and HSE06's values are at r²SCAN's structure, and would differ at their own. No second code has repeated a film.", "lab_check": "Against the largest principal values at ten nuclei, of interstitial Zn in ZnSe, H in CaF₂, muonium in MgO and the radicals ZnH, GaO and InO, HSE06's median miss was 5%, with eight within 30%, which passes our bars of 15% and three quarters. r²SCAN's was 5%, and LAK's 6%. But the only Ga and In among them, in GaO and InO, were 46 and 68% too small in HSE06, 30 and 44% in r²SCAN, and 10 and 12% in LAK. We found no measured coupling of a vacancy, or in a film.", "series": "Hyperfine couplings: oxygen vacancies in amorphous InGaZnO₄", "cell": {"name": "cell 7, site 117", "atoms_with_no_defect": "In24 Ga24 Zn24 O96", "side_Å": 12.85, "film's_density_g/cm³": 5.84}, "charge": "+1", "metals_about_the_vacant_site_in_the_perfect_film": "InGaZn", "atoms_within_4_Å_of_the_defect_or_described_below,_by_their_numbers_in_this_cell,_xyz_in_Å": "the vacant site: 0.00 0.00 0.00; Ga 42: -0.21 -0.04 1.71; Zn 68: 1.73 -0.07 -1.18; O 133: 0.10 0.84 -2.20; In 2: -1.15 1.85 -0.94; O 154: 1.12 -1.95 -1.28; O 88: 1.00 1.11 2.43; Zn 69: -0.67 -2.58 -1.31; O 79: 0.22 -1.70 2.49; O 82: 2.94 0.74 0.10; O 103: -1.84 0.53 2.40; O 96: -3.05 1.06 -0.42; O 89: -1.79 -1.48 -2.46; O 87: -1.23 3.19 0.67; Ga 37: 2.63 1.57 1.69; Zn 64: -0.70 -0.35 -3.67; Ga 44: -0.49 -3.36 1.72; O 155: 2.47 0.07 -3.01; In 6: -3.58 -0.74 -1.57; Ga 46: 2.00 -3.39 -0.56; In 1: -1.89 2.69 2.74; In 12: -2.66 -1.10 3.59", "electrons": "one more than O²⁻, OH⁻, H⁻ and H₂ need", "spin's_spread": {"r²SCAN": 0.036, "LAK": 0.036, "HSE06": 0.031}, "atom_with_the_most_spin_in_its_sphere": {"r²SCAN": "Ga 42", "LAK": "Ga 42", "HSE06": "Ga 42"}, "nuclei,_which_are_any_H_and_the_atoms_with_the_most_spin_or_contact_density": [{"nucleus": "⁶⁹Ga of atom 42", "neighbours": "O at 1.82, 1.86 and 1.89 Å; nearest metal Ga at 3.19 Å", "from_the_defect_Å": 1.73, "in_the_perfect_film": "O at 1.81, 1.82, 1.86 and 1.88 Å; nearest metal Ga at 3.15 Å", "moved_from_there_Å": 0.13, "spin_in_s,_p_and_d": {"r²SCAN": "0.109 0.115 0.003", "LAK": "0.112 0.113 0.002", "HSE06": "0.112 0.117 0.006"}, "isotropic_coupling_MHz": {"r²SCAN": 2097, "LAK": 2194, "HSE06": 2130}, "principal_values_MHz": {"r²SCAN": [2024, 2025, 2242], "LAK": [2116, 2117, 2348], "HSE06": [2055, 2055, 2281]}}, {"nucleus": "¹⁷O of atom 103", "neighbours_(and_how_many_O_each_metal_has)": "Ga at 1.86 Å (3 O), In at 2.18 Å (5 O), In at 2.19 Å (5 O)", "from_the_defect_Å": 3.08, "in_the_perfect_film": "Ga at 1.86 Å (4 O), In at 2.17 Å (5 O), In at 2.19 Å (5 O)", "moved_from_there_Å": 0.07, "spin_in_s,_p_and_d": {"r²SCAN": "0.006 0.054 0.000", "LAK": "0.006 0.058 0.000", "HSE06": "0.007 0.053 0.000"}, "isotropic_coupling_MHz": {"r²SCAN": -55.8, "LAK": -57.1, "HSE06": -56.1}, "principal_values_MHz": {"r²SCAN": [-44.6, -44.8, -77.9], "LAK": [-46.0, -46.4, -79.1], "HSE06": [-44.9, -45.2, -78.1]}}, {"nucleus": "¹⁷O of atom 88", "neighbours_(and_how_many_O_each_metal_has)": "Ga at 1.82 Å (3 O), Ga at 1.85 Å (4 O), Zn at 1.97 Å (4 O)", "from_the_defect_Å": 2.85, "in_the_perfect_film": "Ga at 1.81 Å (4 O), Ga at 1.85 Å (4 O), Zn at 1.94 Å (4 O)", "moved_from_there_Å": 0.23, "spin_in_s,_p_and_d": {"r²SCAN": "0.004 0.047 0.000", "LAK": "0.005 0.051 0.000", "HSE06": "0.005 0.045 0.000"}, "isotropic_coupling_MHz": {"r²SCAN": -39.8, "LAK": -42.3, "HSE06": -40.7}, "principal_values_MHz": {"r²SCAN": [-29.7, -30.0, -59.6], "LAK": [-32.4, -32.5, -62.0], "HSE06": [-30.7, -31.3, -60.0]}}, {"nucleus": "¹¹⁵In of atom 2", "neighbours": "O at 2.04, 2.09, 2.12 and 2.23 Å; nearest metal Ga at 2.95 Å", "from_the_defect_Å": 2.37, "in_the_perfect_film": "O at 2.04, 2.11, 2.11, 2.19 and 2.60 Å; nearest metal Ga at 2.95 Å", "moved_from_there_Å": 0.33, "spin_in_s,_p_and_d": {"r²SCAN": "0.006 0.007 0.007", "LAK": "0.004 0.005 0.007", "HSE06": "0.007 0.008 0.007"}, "isotropic_coupling_MHz": {"r²SCAN": 185, "LAK": 109, "HSE06": 193}, "principal_values_MHz": {"r²SCAN": [169, 173, 211], "LAK": [93, 97, 137], "HSE06": [176, 180, 224]}}, {"nucleus": "¹¹⁵In of atom 12", "neighbours": "O at 2.08, 2.09, 2.18, 2.21 and 2.23 Å; nearest metal Ga at 3.08 Å", "from_the_defect_Å": 4.6, "in_the_perfect_film": "O at 2.07, 2.08, 2.17, 2.20 and 2.26 Å; nearest metal Ga at 3.08 Å", "moved_from_there_Å": 0.05, "spin_in_s,_p_and_d": {"r²SCAN": "0.002 0.001 0.001", "LAK": "0.001 0.001 0.001", "HSE06": "0.002 0.001 0.001"}, "isotropic_coupling_MHz": {"r²SCAN": 50.6, "LAK": 39.2, "HSE06": 44.3}, "principal_values_MHz": {"r²SCAN": [48.7, 48.9, 54.1], "LAK": [37.3, 37.5, 42.8], "HSE06": [42.3, 42.6, 47.9]}}, {"nucleus": "¹¹⁵In of atom 1", "neighbours": "O at 2.11, 2.13, 2.19, 2.24 and 2.32 Å; nearest metal Zn at 3.11 Å", "from_the_defect_Å": 4.28, "in_the_perfect_film": "O at 2.11, 2.16, 2.17, 2.19 and 2.30 Å; nearest metal Zn at 3.09 Å", "moved_from_there_Å": 0.02, "spin_in_s,_p_and_d": {"r²SCAN": "0.002 0.000 0.000", "LAK": "0.002 0.000 0.000", "HSE06": "0.002 0.000 0.000"}, "isotropic_coupling_MHz": {"r²SCAN": 74.2, "LAK": 54.2, "HSE06": 69.5}, "principal_values_MHz": {"r²SCAN": [73.2, 73.5, 76.0], "LAK": [53.1, 53.5, 56.1], "HSE06": [68.3, 68.8, 71.4]}}], "ESR_pattern's_standard_deviation_mT": {"whole": {"r²SCAN": 86.6, "LAK": 88.8, "HSE06": 87.9}, "without_the_nucleus_that_adds_most": {"r²SCAN": 21.4, "LAK": 13.6, "HSE06": 21.9}}, "run_times": ["r²SCAN single point with spin, and hyperfine couplings, in VASP (167 atoms): 2,771 s on 16 vCPUs (AMD EPYC).", "LAK single point with spin, and hyperfine couplings, in VASP (167 atoms): 2,466 s on 16 vCPUs (AMD EPYC).", "HSE06 single point with spin, and hyperfine couplings, in VASP (167 atoms): 3,575 s on 32 vCPUs (AMD EPYC)."]}